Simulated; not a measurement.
{"formula": "Sc8Cu2Au", "space_group": "C2/m", "property": "magnetic ground state among collinear orders", "method": {"name": "r²SCAN", "program": "dft", "known_error": "On metals with no moment on V to Ni or in an f shell in our tests, it told rightly whether a magnet has a net moment or is an antiferromagnet in 4 of 7, gave moments to 7 of 18 that have no magnetic order, and made weak magnets' moments several times too large. Its competing phases and elements may have used any of our builds. Put on one zero, their energies agreed within 0.13 meV per atom in nine of ten, but about one magnetic run in fifty ended in another state."}, "notes": ["The moments are spins alone, and a site's is that within a sphere whose radius is about 0.4 of its atom's shortest bond.", "A label such as Sc1 counts that element's sites, in the structure's order.", "The values with spin–orbit coupling rest on a further run, with no atom moved and the spins started along c. All the others leave it out."], "caution": "Some of these results are doubtful; see the notes after them.", "values": {"magnetic_order": "antiferromagnetic", "kind_of_order_is_decided_in_this_method": false, "net_moment_μB_per_formula_unit": 0.0, "site_moments_μB": {"Sc1": [0.13, -0.13], "Sc2": [0.13, -0.13], "Sc4": [0.24, -0.24]}, "with_spin_orbit": {"sizes_of_spin_moments_μB": {"Sc": {"from": 0.02, "to": 0.24}}}, "without_it_on_the_same_k_points": {"sizes_of_spin_moments_μB": {"Sc": {"from": 0.02, "to": 0.24}}}, "list_of_orders": [{"order": "the ground state's order (spins opposed in all of the Sc4–Sc4 pairs at 3.67 Å, all at 4.86 Å and all at 7.99 Å)", "energy_meV_per_magnetic_atom": -3.4}, {"order": "spins opposed in all of the Sc4–Sc4 pairs at 3.67 Å, all at 4.86 Å and none at 7.99 Å", "energy_meV_per_magnetic_atom": -1.4}, {"order": "spins opposed in all of the Sc4–Sc4 pairs at 3.67 Å, none at 4.86 Å and none at 7.99 Å", "energy_meV_per_magnetic_atom": -0.7}, {"order": "spins opposed in none of the Sc4–Sc4 pairs at 3.67 Å, none at 4.86 Å and all at 7.99 Å", "energy_meV_per_magnetic_atom": -0.2}, {"order": "parallel spins on Sc4 with Sc3 opposed", "energy_meV_per_magnetic_atom": 0}]}, "structure": {"cell": {"a": 17.535, "b": 3.307, "c": 8.21, "beta": 102.87}, "sites": [["Sc", "4i", 0.1194, 0, 0.4788], ["Sc", "4i", 0.1951, 0, 0.8552], ["Sc", "4i", 0.3709, 0, 0.8521], ["Sc", "4i", 0.4657, 0, 0.2704], ["Cu", "4i", 0.2544, 0, 0.374], ["Au", "2a", 0, 0, 0]], "relaxed_in": "r²SCAN", "starting_structure": "a calculated one from the Alexandria database"}, "ground_state": {"method": "r²SCAN", "program": "dft", "energy_above_hull_meV_per_atom": 118}, "notes_on_the_results": {"notes": ["By their coarse meshes of k-points, the list's energies can be several meV off.", "The magnetic order is undecided, since the lowest states are too close to rank with confidence. One of them has a net moment of 0.4 μB per formula unit, and the values are for another. Spins are parallel out to 3.08 Å, and opposed in all of the Sc2–Sc2 pairs at 3.17 Å and in none of the Sc2–Sc4 pairs at 3.23 Å. The spins form (100) layers 1.2 to 1.9 Å apart, three up and three down. DFT often gives a metal weak moments that the real one lacks, so this one's may not be real.", "This is the lowest state found from 15 collinear starts. The list's distances and energies, per magnetic atom, are from rougher runs with fewer k-points, on the structure relaxed from parallel spins. With the two compared states relaxed and with the full k-points, this state lies 3.9 meV per magnetic atom below the state whose large Sc spins are parallel. The list leaves out further states, from +0.1 up. The atoms that count as magnetic here are 3/4 of the Sc."]}}